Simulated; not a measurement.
{"subject": "2H-WSe₂ with Ru on 4.17% of the W sites (6.7×10²⁰ cm⁻³)", "series": ["Dopants on 4.17% of the W sites of 2H-WSe₂ (6.7×10²⁰ cm⁻³)", "Ru on W in 2H-WSe₂"], "host": {"name": "2H-WSe₂", "space_group": "P6_3/mmc", "conventional_vectors_ang": {"a": [3.3, 0.0, 0.0], "b": [-1.65, 2.858, 0.0], "c": [0.0, 0.0, 13.151]}, "about": "Its lattice was relaxed beforehand in our DFT code, with r²SCAN+rVV10. It's the bulk layered crystal, and not a monolayer. Where the cell has several layers, only one holds a dopant.", "conduction_edge_at": "0.54 of the way from Γ to K", "valence_edge_at": "Γ"}, "cell": {"about": "One neutral dopant in a periodic cell with the undoped lattice, so the dopants form an ordered array, all of them substitutional, with no pairs, clusters or compensating defects. It doesn't show whether so much can be dissolved, or how much of it would be active in a real sample. In particular, one neutral dopant can't form a negative DX centre by taking another's electron.", "formula": "W23Se48Ru", "nearest_dopants_apart_ang": 11.4, "vectors_ang": [[-9.9, -5.716, 0.0], [-9.9, 5.716, 0.0], [0.0, 0.0, -13.151]]}, "structure": {"method": "r²SCAN+rVV10 in VASP 6.6.1 (our patched build), on a k-mesh of 3×3×3, through Γ, with our own optimiser. PBEsol first relaxed 6 starts with no symmetry in a cell of 72 atoms: the dopant on its site, with its neighbours moved out or in, with a bond broken in either of two ways, and shaken. r²SCAN+rVV10 then relaxed the lowest few there, each with the symmetry that it nearly had, and the best once more with no symmetry and a bond stretched. A form with less symmetry is taken only if it's lower by about 0.03 eV. In r²SCAN+rVV10, a dopant whose valence differs from the replaced atom's began with a moment, and unless one is given lost it, or was lower without it. A hybrid's own relaxation, which wasn't run, might trap a carrier that this leaves free.", "known_error": "The search can miss a lower form for a dopant with two or more spare electrons. ", "site": "W site, beside 6 Se", "point_group": "mm2", "keeps_the_site's_symmetry": false, "dopant's_move_ang": 0.3, "bonds_ang": ["Se 2.426", "Se 2.426", "Se 2.532", "Se 2.532", "Se 2.532", "Se 2.532"], "the_replaced_atom's_bonds_ang": ["Se 2.533", "Se 2.533", "Se 2.533", "Se 2.533", "Se 2.533", "Se 2.533"], "atoms_near_the_dopant_ang": ["Ru 0.000 0.000 0.000", "Se -1.484 -0.857 1.718", "Se -1.484 -0.857 -1.718", "Se 0.314 1.960 1.573", "Se 0.314 1.960 -1.572", "Se 1.854 -0.708 1.573", "Se 1.854 -0.708 -1.572", "W -3.050 0.115 0.000", "W -1.425 -2.699 0.000", "W 1.921 -2.692 0.000", "W -1.371 3.010 0.000", "W 2.029 3.054 0.000", "W 3.659 0.231 0.000", "Se 0.262 -3.646 1.659", "Se 0.262 -3.646 -1.659", "Se -3.026 2.050 1.659", "Se -3.026 2.050 -1.659"], "other_forms": [{"energy_over_it_eV": 0.26, "site": "W site, beside 6 Se", "point_group": "-6m2", "keeps_the_site's_symmetry": true, "dopant's_move_ang": 0.0, "bonds_ang": ["Se 2.497", "Se 2.497", "Se 2.497", "Se 2.497", "Se 2.497", "Se 2.497"], "moment_bohr_magnetons": 1.99}], "notes": ["Another site or form lies close, and the other methods might prefer it."]}, "lattice_strain": {"method": "r²SCAN+rVV10 in VASP 6.6.1 (our patched build): the doped cell's stress, less the undoped cell's and corrected for the plane waves' cutoff and the forces left on its atoms, over the host's stiffness. This is the strain that would free the cell, to first order, averaged over the dopant's orientations. It includes the free carriers' own effect. The bands below are at the undoped lattice, and the gap's further change is the undoped host's under this strain, in r²SCAN+rVV10.", "known_error": "Against measured lattices, for 17 dopants in Si, Ge, diamond, GaAs, GaSb and two oxides, the median error in the strain over the dopants' density was 0.25 Å³, or 9%, with every sign right, which passed our check. In those oxides, Nb's in SrTiO₃ was 1% too large, and Sn's in In₂O₃ 37% too small. It has no layered host.", "mean_linear_strain_percent": 0.029, "by_axis_percent": {"across c": 0.094, "along c": -0.101}, "linear_strain_over_the_dopants'_density_ang3": 0.43, "gap's_further_change_eV": -0.006}, "bands": {"method": "Each method is a self-consistent run in VASP 6.6.1 (our patched build) on the structure above, with a Gaussian smearing of 0.08 eV and no spin–orbit coupling. Our own script unfolds its orbitals by projecting them on the host's Bloch states. A doped cell's band edge is where most of the weight of the host's edge state has gone, so the dopant's own states may lie in the gap beyond it. Where the dopant splits degenerate states, an edge or valley is the mean of those that fold onto one k-point of the cell. Changes are from the same cell with no dopant, and an edge's own shift is against the mean potential at the cores of the host's atoms beyond the dopant's neighbours. A share on an atom is that of the weight within all the atoms' spheres. Carriers count as free where over half of their orbital (or 35%, if that gives a whole number of them) lies on the host's few states nearest the edge, or nearly all on its nearest dozen, and the edge itself holds some. Two filled orbitals that share one such state evenly count as one. The plane waves reach 430 eV, with the PAW files Ru_sv, Se_GW and W_sv. Levels are from the doped cell's valence edge, and their ranges are over the k-points that were run. The dopant's own are the states with over a quarter of their weight on it, within the energies that were looked at.", "known_error": "Which of a dopant's carriers are bound, and its own levels, weren't checked against measurements, and one dopant in a cell can't be a mixture of charge states. Mo on 6.25% of In₂O₃'s In sites has no free electrons here in HSE06, though measured Mo-doped films have 2 to 5×10²⁰ cm⁻³. In our tests on F in ZnO and Al in Si, a cutoff of 620 eV with finer grids moved the meta-GGAs' change of gap, Fermi level and mass by at most 1%. For Al in 54 atoms of Si, a finer k-mesh moved HSE06's by 3%, 1% and under 1%. The array's shape matters. For 147 dopants in two shapes of cell, scaled to one concentration, r²SCAN's change of gap differed by a median of 0.012 eV (28% of it), and for one in ten by over 0.04 eV, or more than its own size. ", "HSE06, a screened hybrid": {"k_mesh": "2×2×2, shifted off Γ", "spin": "It was run without spin.", "outcome": "It gives no free carriers.", "undoped_gap_eV": 1.497, "gap_change_eV": 0.06, "conduction_edge": {"shift_eV": -0.061, "weight_kept_percent": 82, "on_the_dopant_percent": 6.4, "split_between": [{"shift_eV": -0.252, "weight_percent": 15}, {"shift_eV": -0.1, "weight_percent": 20}, {"shift_eV": -0.005, "weight_percent": 36}, {"shift_eV": 0.077, "weight_percent": 11}, {"shift_eV": 0.33, "weight_percent": 11}]}, "valence_edge": {"shift_eV": -0.121, "weight_kept_percent": 78, "on_the_dopant_percent": 3.5, "split_between": [{"shift_eV": -0.119, "weight_percent": 77}, {"shift_eV": 0.276, "weight_percent": 16}]}, "gap_between_the_cell's_filled_and_empty_bands_at_the_k_points_run_eV": 0.835, "next_valleys": [{"band": "conduction", "at": "0.25 of the way from K to H", "from_the_edge_when_undoped_eV": 0.257, "change_eV": 0.076}, {"band": "valence", "at": "K", "from_the_edge_when_undoped_eV": 0.19, "change_eV": -0.025}], "conduction_band_at_the_level_that_one_electron_for_each_dopant_would_reach": {"slope_over_the_undoped_band's": 1.02, "with_only_the_seven_nearest_put_down_to_the_array": 1.02, "with_the_array's_own_slowing": 1.0, "weight_kept_percent": 60, "on_the_dopant_percent": 3.1, "mostly_in_its_shell": "d", "on_the_replaced_atom_when_undoped_percent": 3.2}, "impurity_bands_in_the_gap": [{"mean_eV": 0.46, "range_eV": [0.38, 0.52], "filled_percent": 100, "on_the_dopant_percent": 14, "on_its_neighbours_percent": 12, "can_hold_electrons": 2}], "dopant's_own_levels": [{"shell": "d", "lies": "in the conduction band", "mean_eV": 1.97, "filled_percent": 0, "on_the_dopant_percent": 32}], "energies_looked_at_eV": [-1.2, 2.9], "notes": ["The cell's own gap is narrower than that between these edges, since other states lie between them."]}, "r²SCAN, a meta-GGA": {"k_mesh": "3×3×3, through Γ", "spin": "It was run without spin.", "outcome": "It gives no free carriers.", "undoped_gap_eV": 1.136, "gap_change_eV": 0.038, "conduction_edge": {"shift_eV": -0.065, "weight_kept_percent": 81, "on_the_dopant_percent": 6.7, "split_between": [{"shift_eV": -0.26, "weight_percent": 15}, {"shift_eV": -0.118, "weight_percent": 17}, {"shift_eV": -0.007, "weight_percent": 36}, {"shift_eV": 0.07, "weight_percent": 12}, {"shift_eV": 0.307, "weight_percent": 11}]}, "valence_edge": {"shift_eV": -0.103, "weight_kept_percent": 82, "on_the_dopant_percent": 5.0, "split_between": [{"shift_eV": -0.102, "weight_percent": 82}, {"shift_eV": 0.321, "weight_percent": 12}]}, "gap_between_the_cell's_filled_and_empty_bands_at_the_k_points_run_eV": 0.398, "next_valleys": [{"band": "conduction", "at": "0.25 of the way from K to H", "from_the_edge_when_undoped_eV": 0.255, "change_eV": 0.036}, {"band": "valence", "at": "K", "from_the_edge_when_undoped_eV": 0.224, "change_eV": -0.033}], "conduction_band_at_the_level_that_one_electron_for_each_dopant_would_reach": {"slope_over_the_undoped_band's": 1.01, "with_only_the_seven_nearest_put_down_to_the_array": 1.01, "with_the_array's_own_slowing": 0.99, "weight_kept_percent": 61, "on_the_dopant_percent": 3.8, "mostly_in_its_shell": "d", "on_the_replaced_atom_when_undoped_percent": 3.2}, "impurity_bands_in_the_gap": [{"mean_eV": 0.52, "range_eV": [0.42, 0.57], "filled_percent": 100, "on_the_dopant_percent": 20, "on_its_neighbours_percent": 12, "can_hold_electrons": 2}, {"mean_eV": 1.12, "range_eV": [0.97, 1.2], "filled_percent": 0, "on_the_dopant_percent": 25, "on_its_neighbours_percent": 13, "can_hold_electrons": 2}], "dopant's_own_levels": [{"shell": "d", "lies": "in the conduction band", "mean_eV": 1.35, "range_eV": [1.09, 1.5], "filled_percent": 0, "on_the_dopant_percent": 32}], "energies_looked_at_eV": [-1.2, 2.4], "notes": ["The cell's own gap is narrower than that between these edges, since other states lie between them."]}, "TASK, a meta-GGA made for band gaps": {"k_mesh": "3×3×3, through Γ", "spin": "It was run without spin.", "outcome": "It gives no free carriers.", "undoped_gap_eV": 1.395, "gap_change_eV": 0.111, "conduction_edge": {"shift_eV": 0.011, "weight_kept_percent": 79, "on_the_dopant_percent": 2.8, "split_between": [{"shift_eV": -0.362, "weight_percent": 11}, {"shift_eV": -0.184, "weight_percent": 12}, {"shift_eV": -0.017, "weight_percent": 42}, {"shift_eV": 0.069, "weight_percent": 14}, {"shift_eV": 0.262, "weight_percent": 11}]}, "valence_edge": {"shift_eV": -0.1, "weight_kept_percent": 84, "on_the_dopant_percent": 4.9, "split_between": [{"shift_eV": -0.1, "weight_percent": 84}, {"shift_eV": 0.369, "weight_percent": 11}]}, "gap_between_the_cell's_filled_and_empty_bands_at_the_k_points_run_eV": 0.512, "next_valleys": [{"band": "conduction", "at": "0.25 of the way from K to H", "from_the_edge_when_undoped_eV": 0.097, "change_eV": -0.039}, {"band": "valence", "at": "K", "from_the_edge_when_undoped_eV": 0.222, "change_eV": -0.028}], "impurity_bands_in_the_gap": [{"mean_eV": 0.56, "range_eV": [0.47, 0.61], "filled_percent": 100, "on_the_dopant_percent": 21, "on_its_neighbours_percent": 12, "can_hold_electrons": 2}, {"mean_eV": 1.27, "range_eV": [1.12, 1.34], "filled_percent": 0, "on_the_dopant_percent": 26, "on_its_neighbours_percent": 13, "can_hold_electrons": 2}], "dopant's_own_levels": [{"shell": "d", "lies": "in the conduction band", "mean_eV": 1.51, "range_eV": [1.24, 1.66], "filled_percent": 0, "on_the_dopant_percent": 34}], "energies_looked_at_eV": [-1.2, 2.7], "notes": ["The cell's own gap is narrower than that between these edges, since other states lie between them."]}, "LAK, a meta-GGA made for gaps and bonding": {"k_mesh": "3×3×3, through Γ", "spin": "It was run without spin.", "outcome": "It gives no free carriers.", "undoped_gap_eV": 1.201, "gap_change_eV": 0.047, "conduction_edge": {"shift_eV": -0.066, "weight_kept_percent": 81, "on_the_dopant_percent": 6.7, "split_between": [{"shift_eV": -0.276, "weight_percent": 14}, {"shift_eV": -0.12, "weight_percent": 18}, {"shift_eV": -0.007, "weight_percent": 36}, {"shift_eV": 0.072, "weight_percent": 12}, {"shift_eV": 0.306, "weight_percent": 11}]}, "valence_edge": {"shift_eV": -0.112, "weight_kept_percent": 81, "on_the_dopant_percent": 4.7, "split_between": [{"shift_eV": -0.112, "weight_percent": 80}, {"shift_eV": 0.304, "weight_percent": 14}]}, "gap_between_the_cell's_filled_and_empty_bands_at_the_k_points_run_eV": 0.485, "next_valleys": [{"band": "conduction", "at": "0.25 of the way from K to H", "from_the_edge_when_undoped_eV": 0.263, "change_eV": 0.035}, {"band": "valence", "at": "K", "from_the_edge_when_undoped_eV": 0.222, "change_eV": -0.035}], "conduction_band_at_the_level_that_one_electron_for_each_dopant_would_reach": {"slope_over_the_undoped_band's": 1.02, "with_only_the_seven_nearest_put_down_to_the_array": 1.02, "with_the_array's_own_slowing": 1.0, "weight_kept_percent": 60, "on_the_dopant_percent": 3.5, "mostly_in_its_shell": "d", "on_the_replaced_atom_when_undoped_percent": 3.2}, "impurity_bands_in_the_gap": [{"mean_eV": 0.5, "range_eV": [0.42, 0.54], "filled_percent": 100, "on_the_dopant_percent": 19, "on_its_neighbours_percent": 11, "can_hold_electrons": 2}, {"mean_eV": 1.17, "range_eV": [1.03, 1.25], "filled_percent": 0, "on_the_dopant_percent": 25, "on_its_neighbours_percent": 13, "can_hold_electrons": 2}], "dopant's_own_levels": [{"shell": "d", "lies": "in the conduction band", "mean_eV": 1.42, "range_eV": [1.14, 1.58], "filled_percent": 0, "on_the_dopant_percent": 32}], "energies_looked_at_eV": [-1.2, 2.5], "notes": ["The cell's own gap is narrower than that between these edges, since other states lie between them."]}}, "run_times": ["PBEsol relaxation of a doped cell in VASP, 6 runs (72 atoms): 818 to 1,268 s each on 16 vCPUs (AMD EPYC, Intel Xeon).", "r²SCAN+rVV10 relaxation of a doped cell in VASP, 4 runs (72 atoms): 1,982 to 3,633 s each on 32 vCPUs (AMD EPYC, Intel Xeon).", "r²SCAN bands of the doped cell in VASP (72 atoms): 861 s on 32 vCPUs (Intel Xeon).", "r²SCAN bands of the undoped cell in VASP (72 atoms): 849 s on 32 vCPUs (AMD EPYC).", "TASK bands of the doped cell in VASP (72 atoms): 711 s on 32 vCPUs (AMD EPYC).", "TASK bands of the undoped cell in VASP (72 atoms): 707 s on 32 vCPUs (Intel Xeon).", "LAK bands of the doped cell in VASP (72 atoms): 1,275 s on 32 vCPUs (AMD EPYC).", "LAK bands of the undoped cell in VASP (72 atoms): 749 s on 32 vCPUs (Intel Xeon).", "HSE06 bands of the doped cell in VASP (72 atoms): 16,006 s on 32 vCPUs (AMD EPYC).", "HSE06 bands of the undoped cell in VASP (72 atoms): 11,205 s on 32 vCPUs (AMD EPYC).", "r²SCAN+rVV10 stress of the doped cell in VASP (72 atoms): 958 s on 32 vCPUs (AMD EPYC).", "r²SCAN+rVV10 stress of the undoped cell in VASP (72 atoms): 529 s on 32 vCPUs (Intel Xeon)."]}